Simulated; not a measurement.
{"formula": "Cs7Cu6F19", "space_group": "P2_1/c", "property": "orbital make-up of the electronic states", "method": {"name": "r²SCAN+U (U = 3 eV on Cu), with Löwdin's projections of the states", "program": "our DFT code", "known_error": "In our tests on eleven compounds of Cr to Ni, VASP's U, which acts on other orbitals than our DFT code's, gave the d states 1 to 9 points more of the valence edge, in one made the lowest empty state another band's, and moved the d states' centre up by up to 0.4 eV and the anion's p down by up to 0.6 in the five where those were compared, while another choice of orbitals often changes a share by 10 to 60% of itself."}, "notes": ["Our DFT code projects the states on free atoms' orbitals, made orthogonal by Löwdin's method, and our own script averages over energy, so counts and shares are approximate.", "A shell's centre is the mean energy of the middle 80% of its filled states, over all its element's atoms, and its marks are the means around their 10% and 90% points. Its count includes its share of the bonds, so a formally empty shell has one too.", "What a shell has below the lowest energy that is counted, as in the 2s bands of N, O and F, is left out, so its count can be short.", "Energies are from the valence-band top, and states are counted down to −12 eV, or −17 for Cs 5p. A shell may have gaps between its marks, so its centre is a mean and needn't be a level. Weight in a distant band can pull a mark far out, and the centre too.", "The U lowers the filled states of the shell that it acts on and raises the empty ones, so these figures depend on its size.", "The shares of the highest filled and the lowest empty state are means over any states that are degenerate with them. Those within 0.3 eV can differ, since a flatter band nearby can outweigh that state.", "The rest of the states lies in shells that aren't named, such as most elements' outer s, or in no orbital, as between the atoms. Most metals' empty p shells aren't projected on, so their neighbours' counts and shares take in part of that weight.", "The empty d shell of Cs isn't projected on, so the other atoms' shares take in part of that weight.", "These states are calculated without spin–orbit coupling, which would split Cs 5p.", "The remaining notes are on the crystal's structure and ground state.", "In our tests on five chlorides and bromides, the gap in r²SCAN with a U was up to 1.5 eV too narrow. We have tested no fluoride, whose gap may be several eV too narrow.", "r²SCAN+U can choose the wrong magnetic order, or give one to a crystal that really has none."], "caution": "The crystal's structure or ground state is in some doubt; see the notes after the results.", "structure": {"cell": {"a": 11.533, "b": 6.269, "c": 15.78, "beta": 98.18}, "sites": [["Cs", "2a", 0, 0, 0], ["Cs", "4e", 0.0949, 0.0084, 0.7071], ["Cs", "4e", 0.3407, -0.0042, 0.9346], ["Cs", "4e", 0.4462, 0.009, 0.6534], ["Cu", "4e", 0.1699, 0.0061, 0.4862], ["Cu", "4e", 0.2279, 0.5018, 0.8226], ["Cu", "4e", 0.2717, 0.5061, 0.6549], ["F", "2c", 0, 0, 0.5], ["F", "4e", 0.1222, 0.4998, 0.694], ["F", "4e", 0.1345, 0.1991, 0.3904], ["F", "4e", 0.1402, 0.7209, 0.8644], ["F", "4e", 0.2089, 0.7086, 0.0681], ["F", "4e", 0.2252, 0.2226, 0.0755], ["F", "4e", 0.3135, 0.22, 0.2812], ["F", "4e", 0.3162, 0.7026, 0.754], ["F", "4e", 0.3283, 0.5019, 0.9531], ["F", "4e", 0.4241, 0.5112, 0.6268]], "relaxed_in": "r²SCAN+U (U = 3 eV on Cu)", "starting_structure": "a measured one from the Crystallography Open Database"}, "values": {"filled_shells": {"Cs 5p": {"electrons_per_atom": 6.0, "centre_eV": -5.53, "lower_mark_eV": -6.0, "upper_mark_eV": -4.0}, "Cu 3d": {"electrons_per_atom": 9.1, "centre_eV": -2.73, "lower_mark_eV": -5.0, "upper_mark_eV": -0.7}, "F 2p": {"electrons_per_atom": 5.8, "centre_eV": -2.38, "lower_mark_eV": -4.6, "upper_mark_eV": -0.9}}, "shares_within_0.3_eV_of_the_valence_band_top_percent": {"F 2p": 49, "Cu 3d": 48, "the rest": 3}, "shares_within_0.3_eV_of_the_conduction_band_bottom_percent": {"Cu 3d": 77, "F 2p": 20, "the rest": 4}, "shares_of_the_highest_filled_state_percent": {"Cu 3d": 52, "F 2p": 45, "the rest": 3}, "shares_of_the_lowest_empty_state_percent": {"Cu 3d": 77, "F 2p": 19, "the rest": 4}}, "ground_state": {"method": "r²SCAN+U", "program": "our DFT code", "energy_above_hull_meV_per_atom": 0, "magnetic_order": "antiferromagnetic"}, "notes_on_the_results": {"notes": ["The highest energy at which Cs 5p holds most of the states is −5.17 eV, and the next band begins 0.05 eV above that.", "The remaining notes are on the crystal's structure and ground state.", "The electrons with a U may settle in several states, and this is the lowest that a search found in this cell."]}, "run_times": {"this_property": ["Our DFT code, r²SCAN+U single point with density of states (64 atoms, 36 k-points, 180-point k-mesh for the density of states, spin-polarised): 23 min on 16 vCPUs (AMD EPYC)."]}}